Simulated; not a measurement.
{"formula": "C14H13N3", "space_group": "P-1", "property": "effective masses", "method": {"name": "r²SCAN+rVV10 without spin–orbit coupling or phonons, as the bare bands' conductivity masses, averaged over each edge's carriers at 300 K", "program": "The DFT code and BoltzTraP2 26.3.1"}, "notes": ["A carrier's mass is the harmonic mean over directions.", "The distance to the next band is the least at one k-point, among the states within 0.1 eV of the edge.", "A density-of-states mass gives the effective density of states at 300 K, and can lie under the conductivity mass where a band isn't parabolic.", "Coordinates of k are in the reciprocal axes of the conventional cell.", "The remaining notes are on the crystal's structure and ground state.", "In a crystal of molecules, the gap in r²SCAN+rVV10 was typically 35 to 45% narrower than by G₀W₀ in our tests."], "values": {"electron_mass_mₑ": 7.0, "electron_masses_by_direction_mₑ": {"at 25° from b": 3.8, "at 16° from [01−1]": 11, "at 6° from the normal to the bc plane": 13}, "electron_density_of_states_mass_mₑ": 5.9, "effective_density_of_conduction_states_at_300_K_per_cm3": 3.6e+20, "conduction_bottom_at": "zone-boundary point k = (0, 0.5, 0.5)", "distance_to_the_next_conduction_band_eV": 0.16, "hole_mass_mₑ": 8.9, "hole_masses_by_direction_mₑ": {"at 15° from the normal to the ac plane": 4.9, "at 23° from the normal to the ab plane": 12, "at 19° from a": 19}, "hole_density_of_states_mass_mₑ": 8.6, "effective_density_of_valence_states_at_300_K_per_cm3": 6.3e+20, "valence_top_at": "zone-boundary point k = (0, 0.5, 0.5)", "distance_to_the_next_valence_band_eV": 0.03}, "structure": {"cell": {"a": 7.765, "b": 7.9, "c": 9.149, "alpha": 89.04, "beta": 86.31, "gamma": 87.61}, "sites": [["C", "2i", 0.0037, 0.1548, 0.3195], ["C", "2i", 0.0029, 0.9199, 0.8286], ["C", "2i", 0.1269, 0.7806, 0.4362], ["C", "2i", 0.1399, 0.8473, 0.5791], ["C", "2i", 0.1513, 0.227, 0.3638], ["C", "2i", 0.1522, 0.2939, 0.5036], ["C", "2i", 0.1922, 0.5968, 0.1398], ["C", "2i", 0.2284, 0.5418, -0.0031], ["C", "2i", 0.2852, 0.7283, 0.1928], ["C", "2i", 0.2949, 0.915, 0.6184], ["C", "2i", 0.3082, 0.3752, 0.5527], ["C", "2i", 0.3545, 0.6155, 0.9051], ["C", "2i", 0.4135, 0.8016, 0.1003], ["C", "2i", 0.4469, 0.7454, 0.9585], ["H", "2i", 0.1198, 0.0921, 0.108], ["H", "2i", -0.0306, 0.9455, 0.1812], ["H", "2i", 0.0933, 0.539, 0.2095], ["H", "2i", 0.1056, 0.8577, 0.8888], ["H", "2i", 0.1564, 0.4387, 0.9576], ["H", "2i", 0.2658, 0.2317, 0.2902], ["H", "2i", 0.2778, 0.5095, 0.5727], ["H", "2i", 0.3457, 0.3177, 0.656], ["H", "2i", 0.359, 0.8683, 0.3613], ["H", "2i", 0.3828, 0.5706, 0.7947], ["H", "2i", 0.4164, 0.3631, 0.4712], ["H", "2i", 0.4539, 0.1955, 0.111], ["H", "2i", 0.4872, 0.9019, 0.1414], ["N", "2i", 0.0167, 0.2894, 0.6013], ["N", "2i", 0.2642, 0.7908, 0.3358], ["N", "2i", 0.4248, 0.968, 0.6487]], "relaxed_in": "r²SCAN+rVV10", "starting_structure": "a measured one from the Crystallography Open Database"}, "ground_state": {"method": "r²SCAN+rVV10", "program": "dft", "energy_above_hull_meV_per_atom": 175, "magnetic_order": "none"}, "notes_on_the_results": {"notes": ["The remaining notes are on the crystal's structure and ground state.", "Its volume ends 7% smaller than in the measured structure from which it began. The calculation leaves out thermal and zero-point expansion."], "on_the_method": {"known_error": "We have no test on crystals of molecules or on bands as narrow as its electrons' and holes', whose masses depend strongly on the functional, and whose real carriers often hop as small polarons."}}, "run_times": {"this_property": ["r²SCAN+rVV10 single point with band energies, 6 runs (60 atoms, 3×3×3 k-mesh): from 8 s (bands at 1 k-point) to 44 s (bands at 320 k-points) on 16 vCPUs (AMD EPYC), summing to 2.6 min.", "BoltzTraP2, band interpolation and Boltzmann transport (60 atoms, 4 bands, 328 irreducible k-points): 3 s on 4 vCPUs (AMD EPYC).", "Together these used 42 vCPU-minutes."]}}